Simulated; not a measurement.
{"formula": "RbCu3S2", "space_group": "C2/m", "property": "Seebeck coefficient against doping and temperature", "of": {"carriers": "holes"}, "method": {"name": "Boltzmann equation at a constant relaxation time, on r²SCAN's bands with spin–orbit coupling", "program": "The DFT code and BoltzTraP2 26.3.1", "known_error": "In our tests on 18 doped crystals with gaps under 1 eV in r²SCAN, it missed 76 measured coefficients by 24 μV/K in the median, and nine in ten by under 100."}, "notes": ["BoltzTraP2 interpolated the bands from 410 k-points that symmetry leaves distinct, and misses further points near the edges by about 1 meV.", "Each mass is that of one parabolic band with as many holes and the same conductivity or Seebeck coefficient. Those are of the holes alone, and count the undoped crystal's own among them.", "While one sign of carrier conducts, the coefficient depends on how the relaxation time changes with energy, and not on its length. The second set of values has scattering in proportion to the density of states, which in doped crystals missed measurements by more, nearly always falling short, and sometimes had the wrong sign.", "The highest power factor is sought among the dopings of 10¹⁷ to 10²¹ per cm³ that give the coefficient the carriers' own sign, and leave the Fermi level within 0.5 eV of the gap.", "Doping only moves the Fermi level in the static crystal's bands, which is crude at 10²¹ per cm³. Phonon drag and polarons are left out, and whether the crystal can be so doped or so heated isn't calculated.", "The remaining notes are on the crystal's structure and ground state.", "A real form can lie above another if it is made at high pressure or temperature. DFT can also misrank two forms, as r²SCAN puts rutile above anatase, and hcp Co above bcc.", "r²SCAN puts Cu's and Ag's filled d levels too high, so such a compound's gap is typically 0.6 to 1.1 eV too narrow, and can close."], "caution": "Some of these results are doubtful; see the notes after them.", "structure": {"cell": {"a": 14.586, "b": 3.889, "c": 8.481, "beta": 111.84}, "sites": [["Rb", "4i", 0.1352, 0, 0.0428], ["Cu", "4i", 0.0645, 0, 0.4123], ["Cu", "4i", 0.3098, 0, 0.576], ["Cu", "4i", 0.4077, 0, 0.367], ["S", "4i", 0.1903, 0, 0.6791], ["S", "4i", 0.4749, 0, 0.75]], "relaxed_in": "r²SCAN", "starting_structure": "a calculated one from the Materials Project"}, "values": {"net_doping_per_cm3": [1e+18, 1e+19, 1e+20, 1e+21], "seebeck_coefficient_microvolt_per_K": {"300 K": [618, 420, 224, 53], "600 K": [677, 484, 286, 101], "900 K": [80, 500, 326, 137]}, "seebeck_coefficient_with_scattering_by_density_of_states_microvolt_per_K": {"300 K": [580, 383, 195, 39], "600 K": [538, 459, 264, 81], "900 K": [-440, 175, 296, 108]}, "seebeck_coefficient_by_axis_microvolt_per_K": {"best conducting": {"300 K": [619, 421, 224, 43], "600 K": [674, 478, 279, 89], "900 K": [380, 506, 317, 126]}, "second": {"300 K": [570, 372, 178, 170], "600 K": [758, 593, 403, 190], "900 K": [-238, 542, 421, 203]}, "third": {"300 K": [731, 535, 358, -10], "600 K": [574, 459, 250, 52], "900 K": [-515, 127, 274, 112]}}, "conductivity_over_relaxation_time_1e18_per_ohm_m_s": {"300 K": [0.032, 0.32, 3.1, 23], "600 K": [0.027, 0.27, 2.6, 22], "900 K": [0.063, 0.23, 2.3, 20]}, "conductivity_over_relaxation_time_by_axis_1e18_per_ohm_m_s": {"best conducting": {"300 K": [0.089, 0.89, 8.8, 64], "600 K": [0.074, 0.74, 7.2, 56], "900 K": [0.11, 0.62, 6.0, 49]}, "second": {"300 K": [0.0049, 0.048, 0.42, 5.6], "600 K": [0.0046, 0.045, 0.47, 7.9], "900 K": [0.038, 0.07, 0.67, 8.7]}, "third": {"300 K": [0.0011, 0.011, 0.11, 0.74], "600 K": [0.0019, 0.018, 0.16, 0.75], "900 K": [0.037, 0.018, 0.12, 0.72]}}, "undoped_seebeck_coefficient_microvolt_per_K": {"600 K": -307, "900 K": -215}, "undoped_seebeck_coefficient_with_scattering_by_density_of_states_microvolt_per_K": {"600 K": -642, "900 K": -428}, "undoped_seebeck_coefficient_by_axis_microvolt_per_K": {"best conducting": {"600 K": 111, "900 K": 87}, "second": {"600 K": -695, "900 K": -502}, "third": {"600 K": -629, "900 K": -397}}, "undoped_conductivity_over_relaxation_time_1e18_per_ohm_m_s": {"600 K": 0.0035, "900 K": 0.074}, "undoped_conductivity_over_relaxation_time_by_axis_1e18_per_ohm_m_s": {"best conducting": {"600 K": 0.0049, "900 K": 0.098}, "second": {"600 K": 0.0031, "900 K": 0.066}, "third": {"600 K": 0.0026, "900 K": 0.058}}, "undoped_carriers_of_each_sign_per_cm3": {"600 K": 3.2e+16, "900 K": 7.7e+17}, "fermi_level_below_the_valence_band_top_eV": {"300 K": [-0.13, -0.06, 0.0, 0.12], "600 K": [-0.3, -0.18, -0.06, 0.11], "900 K": [-0.47, -0.32, -0.13, 0.09]}, "conductivity_mass_in_electron_masses": {"300 K": [0.89, 0.89, 0.91, 1.2], "600 K": [1.1, 1.1, 1.1, 1.3], "900 K": [1.2, 1.2, 1.2, 1.4]}, "seebeck_mass_in_electron_masses": {"300 K": [2.6, 2.6, 2.5, 1.8], "600 K": [2.2, 2.2, 2.1, 1.8], "900 K": [2.0, 2.0, 1.9, 1.8]}, "highest_power_factor_over_relaxation_time_1e10_W_per_m_K2_s": {"300 K": 17, "600 K": 28, "900 K": 39}, "doping_at_that_power_factor_per_cm3": {"300 K": 2e+20, "600 K": 4e+20, "900 K": 6e+20}, "seebeck_coefficient_at_that_power_factor_microvolt_per_K": {"300 K": 172, "600 K": 177, "900 K": 176}, "gap_of_these_bands_eV": 0.79}, "ground_state": {"method": "r²SCAN", "program": "dft", "energy_above_hull_meV_per_atom": 39, "magnetic_order": "none"}, "notes_on_the_results": {"notes": ["The undoped crystal's own electrons and holes change the coefficient by 10 μV/K or more up to 10¹⁹ per cm³ at 900 K, and the second set's often at heavier doping and lower temperature too. Those values hang on the gap, and on giving electrons and holes the same relaxation time. r²SCAN usually makes a gap too narrow. HSE06 gives these bands a gap of 1.54 eV.", "The bands have a gap of 0.79 eV, against a gap of 0.79 eV without spin–orbit coupling.", "Within 0.3 eV of their top, the valence bands have maxima at the zone-boundary point k = (1, 0, −0.5) (one valley) and at Γ (one valley, 0.11 eV lower). Here k is in the reciprocal axes of the conventional cell. Valleys with a barrier of under 15 meV between them count as one.", "The undoped values hang on the gap, and the coefficient above all on the assumption that electrons and holes have the same relaxation time. At 600 K they hold only for a perfect crystal, since a real one's defects can outnumber so few carriers. At 300 K the gap is too wide for the sums to give them.", "The values without an axis are for grains of all orientations side by side. In so low a symmetry the axes are the conductivity's principal ones, which are found anew at each doping and temperature. It can conduct under 5% as well along the second and along the third as it does at best, so the coefficient there is of little use, and a few carriers of the other sign can set it.", "The remaining notes are on the crystal's structure and ground state.", "The crystal lies 39 meV per atom above another structure of this formula, one built by analogy with a form of CsCu₃S₂, in space group P-3m1."]}, "run_times": {"this_property": ["r²SCAN+SOC single point with band energies, 4 runs (12 atoms, 96 k-points): from 26 s (bands at 58 k-points) to 55 s (bands at 127 k-points) on 16 vCPUs (AMD EPYC), summing to 2.7 min.", "BoltzTraP2, band interpolation and Boltzmann transport (12 atoms, 9 bands, 410 irreducible k-points): 5 s on 4 vCPUs (Intel Xeon).", "BoltzTraP2, band interpolation and search for valleys (12 atoms, 9 bands, 410 irreducible k-points): 3 s on 4 vCPUs (Intel Xeon).", "Together these used 44 vCPU-minutes."]}}